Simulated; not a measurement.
{"material": "Al0.75Sc0.25N with Hf on 6.25% of the cation sites and compensating vacancies on 2.08% of the cation sites, as a (0001) film at -1% biaxial strain", "series": ["Al0.75Sc0.25N with 3 Hf on cation sites and 1 cation vacancy, in a cell of 48 formula units, as a film: the strain changes", "Al0.75Sc0.25N with 3 X on cation sites and 1 cation vacancy, in a cell of 48 formula units, as a film at -1% strain: the element X changes"], "method": "Plane-wave PAW DFT in our DFT code, with static nuclei, in a neutral periodic cell of 48 formula units, Al32Sc12Hf3N48. Structures were searched with the learned potential PET-MAD, which also proposed the steps, and relaxed on r²SCAN+rVV10's forces at the k-point (¼, ¼, ¼). Values in r²SCAN, PBEsol and LDA are each relaxed again in that functional, on its own lattice, and HSE06's are single points on the r²SCAN+rVV10 structures. Energies, gaps and charges are taken on four k-points that include Γ, after a search for lower electronic states, which also tries spin in the main method, and in the others if the gap is narrow. A gap is between the last filled and the first empty level there, a defect's included. The smooth cutoff is centred at 570 eV, or 510 eV in HSE06. The film is a bulk cell with no surfaces, whose plane is held at this strain from the same composition's stress-free wurtzite phase (positive is tensile). Its height is free. The cations are in one fixed quasi-random arrangement. Coordinations are Hoppe's effective ones, with their weighted bond lengths. PET-MAD tried each compensating vacancy or guest anion on each site in turn, separately in each stress-free phase. The layered structure is the wurtzite's own cell, relaxed with each column's mean buckling held at zero, so it needn't be a minimum. Two cells' levels are lined up by the mean electrostatic potential at their N atoms. There is no vibrational, surface or interface energy.", "known_errors": ["The checks against measurements give mean differences, for r²SCAN+rVV10 unless another method is named. Our marks were set beforehand. A value's is in brackets, and changes between compositions or stresses have to be within 50% of their size, with 80% going the right way.", "The lattice constant a, against AlScN and GaScN films: 0.8% off on 13 values (mark 1%); the changes are 31% off; 9 of 9 go the right way. This met our marks.", "The ratio c/a, against AlScN, AlBN, GaScN and ZnMgO films: 0.9% off on 20 values (mark 1.5%); the changes are 33% off; 12 of 12 go the right way. This met our marks.", "The HSE06 gap, against AlScN, AlBN, AlYN and ZnMgO films: 12% off on 13 values (mark 10%); the changes are 39% off; 7 of 8 go the right way. This missed our marks.", "The dopant's share past which rock salt is lower than wurtzite, against where it first appears in films: 33% off on 4 values (mark 25%). This missed our marks. It's 49% against 35 to 40% in AlScN, 37% against 58% in ZnMgO, and 19% against 30% in AlCrN.", "Other dopants weren't checked, nor the effects of vacancies or strain.", "VASP's r²SCAN+rVV10 differs by 1% on 7 energies (of 339 meV per formula unit on average).", "In undoped crystals, on 33 energies (of 350 meV per formula unit on average), the differences from the RPA are 3% for r²SCAN+rVV10, 5% for r²SCAN, 9% for PBEsol, 6% for LDA and 4% for HSE06.", "A doped cell's stress-free phases are searched twice, the second time harder. So a lower form may remain.", "Another quasi-random arrangement of the dopants changed 36 energies between phases by 5% on average, and 27 meV per formula unit at most."], "energy_over_the_wurtzite_phase_meV_per_formula_unit": {"layered hexagonal (held flat)": {"r²SCAN+rVV10": 254.5, "r²SCAN": 262.8, "PBEsol": 211.0, "LDA": 208.8, "HSE06": 253.4, "methods_agree_on_the_sign": "yes"}}, "lowest_of_these": {"r²SCAN+rVV10": "wurtzite", "r²SCAN": "wurtzite", "PBEsol": "wurtzite", "LDA": "wurtzite", "HSE06": "wurtzite"}, "changes": {"from": "Al0.75Sc0.25N with Hf on 6.25% of the cation sites and compensating vacancies on 2.08% of the cation sites, as a (0001) film at 0% biaxial strain", "the layered hexagonal (held flat) phase's energy over the wurtzite phase's, in meV per formula unit": {"r²SCAN+rVV10": 57.8, "r²SCAN": 57.1, "PBEsol": 55.2, "LDA": 57.0, "HSE06": 56.9, "methods_agree_on_the_sign": "yes"}, "the wurtzite phase's gap, in eV": {"r²SCAN+rVV10": 0.0, "r²SCAN": -0.02, "PBEsol": 0.01, "LDA": 0.02, "HSE06": -0.01, "methods_agree_on_the_sign": "too close to tell"}, "the wurtzite phase's last filled and first empty levels, in eV": {"HSE06": [0.02, 0.01]}}, "phases": {"wurtzite": {"search": "PET-MAD relaxed 17 starts, of which 17 kept this phase, and r²SCAN+rVV10 refined 1.", "r²SCAN+rVV10": {"a_A": 3.241, "c_A": 4.982, "c_over_a": 1.537, "mean_u": 0.3987, "least_and_most_buckling_of_a_column_A": [0.06, 0.62], "volume_per_cation_site_A3": 22.66, "by_element": {"Al": {"coordination": 4.0, "bond_A": 1.894, "bader_charge_e": 2.5}, "Sc": {"coordination": 4.0, "bond_A": 2.074, "bader_charge_e": 1.88}, "Hf": {"coordination": 4.4, "bond_A": 2.08, "bader_charge_e": 2.35}, "N": {"coordination": 3.7, "bond_A": 1.934, "bader_charge_e": -2.28}}, "mean_stress_in_the_plane_GPa": -3.2}, "r²SCAN": {"a_A": 3.244, "c_A": 4.997}, "PBEsol": {"a_A": 3.249, "c_A": 4.965}, "LDA": {"a_A": 3.226, "c_A": 4.914}, "gap_eV": {"r²SCAN+rVV10": 2.86, "r²SCAN": 2.86, "PBEsol": 2.49, "LDA": 2.48, "HSE06": 3.68}, "lowest_sites_found": [{"what": "cation vacancy", "bonded_sites": ["N", "N", "N", "N"], "nearest_dopant_A": 3.1}]}, "layered hexagonal (held flat)": {"r²SCAN+rVV10": {"a_A": 3.241, "c_A": 4.549, "c_over_a": 1.404, "mean_u": 0.5, "least_and_most_buckling_of_a_column_A": [0.0, 0.0], "volume_per_cation_site_A3": 20.69, "by_element": {"Al": {"coordination": 3.4, "bond_A": 1.839, "bader_charge_e": 2.52}, "Sc": {"coordination": 4.2, "bond_A": 2.036, "bader_charge_e": 1.85}, "Hf": {"coordination": 4.4, "bond_A": 2.026, "bader_charge_e": 2.33}, "N": {"coordination": 3.4, "bond_A": 1.887, "bader_charge_e": -2.29}}, "mean_stress_in_the_plane_GPa": -26.9}, "r²SCAN": {"a_A": 3.244, "c_A": 4.571}, "PBEsol": {"a_A": 3.249, "c_A": 4.52}, "LDA": {"a_A": 3.226, "c_A": 4.467}, "gap_eV": {"r²SCAN+rVV10": 1.98, "r²SCAN": 2.02, "PBEsol": 1.55, "LDA": 1.48, "HSE06": 2.74}, "last_filled_and_first_empty_levels'_shifts_from_the_wurtzite_phase_eV": {"HSE06": [0.65, -0.29]}}}, "r²SCAN+rVV10_structure_of_the_wurtzite_phase": {"cell_A": [[9.722, 0.0, 0.0], [0.0, 11.227, 0.0], [0.0, 0.0, 9.963]], "fractional_positions": {"Al": "0.9997 0.0042 0.0043; 0.1611 0.2510 0.0030; 0.9996 0.1631 0.2531; 0.1638 0.4066 0.2491; 0.9963 0.9997 0.5046; 0.1527 0.2535 0.5022; 0.9971 0.1628 0.7566; 0.1646 0.4175 0.7563; 0.0002 0.4914 0.9995; 0.1575 0.9227 0.2582; 0.0065 0.4989 0.5049; 0.1600 0.7543 0.5136; 0.9923 0.6691 0.7548; 0.1610 0.9218 0.7516; 0.3295 0.1721 0.2658; 0.5017 0.4071 0.2663; 0.5078 0.2432 0.4985; 0.3321 0.4954 0.0077; 0.4993 0.7564 0.0013; 0.5063 0.9234 0.2611; 0.5125 0.7558 0.5045; 0.5012 0.9157 0.7479; 0.8393 0.2451 0.0052; 0.6672 0.1610 0.2570; 0.6734 0.9974 0.5073; 0.8373 0.2340 0.5045; 0.6724 0.1570 0.7522; 0.8360 0.7575 0.0001; 0.8337 0.9247 0.2588; 0.8302 0.7540 0.5062; 0.6743 0.6828 0.7528; 0.8418 0.9177 0.7503", "Sc": "0.1614 0.7516 0.9812; 0.3284 0.0037 0.0081; 0.4991 0.2521 0.9990; 0.3298 0.9935 0.4860; 0.3263 0.1675 0.7326; 0.5069 0.4181 0.7136; 0.3355 0.6737 0.2445; 0.3305 0.4983 0.4817; 0.3379 0.6668 0.7410; 0.6720 0.9950 0.9938; 0.8242 0.4091 0.2754; 0.6633 0.6695 0.2508", "Hf": "0.9998 0.6685 0.2477; 0.8391 0.4123 0.7124; 0.6706 0.5032 0.9734", "N": "0.9983 0.0024 0.1954; 0.1641 0.2448 0.1957; 0.0011 0.1591 0.4427; 0.1502 0.4097 0.4351; 0.0016 0.0030 0.6942; 0.1407 0.2604 0.6922; 0.0006 0.1659 0.9480; 0.1666 0.4169 0.9490; 0.0041 0.4922 0.1909; 0.1623 0.7659 0.1905; 0.0001 0.6653 0.4541; 0.1438 0.9081 0.4452; 0.0151 0.5124 0.6957; 0.1510 0.7575 0.7095; 0.9807 0.6541 0.9484; 0.1548 0.9278 0.9396; 0.3302 0.0041 0.2282; 0.4994 0.2425 0.2117; 0.3256 0.1784 0.4600; 0.5005 0.4017 0.4546; 0.3310 0.9853 0.6968; 0.5175 0.2361 0.6904; 0.3190 0.1747 0.9417; 0.4877 0.4231 0.9353; 0.3328 0.4854 0.2051; 0.4984 0.7711 0.1885; 0.3328 0.6889 0.4605; 0.5173 0.9170 0.4485; 0.3185 0.4929 0.6887; 0.5160 0.7570 0.6939; 0.3447 0.6590 0.9592; 0.4935 0.9110 0.9362; 0.6683 0.0009 0.2032; 0.8326 0.2369 0.1974; 0.6717 0.1592 0.4470; 0.8530 0.4004 0.4865; 0.6714 0.9941 0.7023; 0.8330 0.2264 0.6932; 0.6799 0.1707 0.9406; 0.8497 0.4022 0.9400; 0.6539 0.4889 0.1873; 0.8379 0.7670 0.1897; 0.6719 0.6863 0.4464; 0.8364 0.9189 0.4496; 0.6789 0.5188 0.7468; 0.8384 0.7558 0.6967; 0.6685 0.6891 0.9510; 0.8529 0.9130 0.9391"}}, "run_times": ["one phase's search with PET-MAD, and its r²SCAN+rVV10 relaxations in our DFT code (95 atoms): 389 s on 4 vCPUs (AMD EPYC).", "one phase's search with PET-MAD, and its r²SCAN+rVV10 relaxations in our DFT code (95 atoms): 400 s on 8 vCPUs (AMD EPYC).", "one phase's r²SCAN+rVV10 relaxations in our DFT code as a clamped film, with starts and steps from PET-MAD (95 atoms): 308 s on 8 vCPUs (Intel Xeon).", "one route's r²SCAN+rVV10 relaxations and elastic bands in our DFT code, with starts and steps from PET-MAD (95 atoms): 768 s on 8 vCPUs (AMD EPYC 9755).", "r²SCAN+rVV10 single points in our DFT code, with a search for lower electronic states and Bader charges (95 atoms): 723 s on 8 vCPUs (AMD EPYC 9755).", "the phases, bands and saddle relaxed again in r²SCAN, in our DFT code, with steps from PET-MAD (95 atoms): 470 s on 8 vCPUs (AMD EPYC 9755).", "r²SCAN single points in our DFT code, with a search for lower electronic states (95 atoms): 326 s on 8 vCPUs (AMD EPYC 9755).", "the phases, bands and saddle relaxed again in PBEsol, in our DFT code, with steps from PET-MAD (95 atoms): 385 s on 8 vCPUs (AMD EPYC 9755).", "PBEsol single points in our DFT code, with a search for lower electronic states (95 atoms): 91 s on 8 vCPUs (AMD EPYC 9755).", "the phases, bands and saddle relaxed again in LDA, in our DFT code, with steps from PET-MAD (95 atoms): 486 s on 8 vCPUs (AMD EPYC 9755).", "LDA single points in our DFT code, with a search for lower electronic states (95 atoms): 51 s on 8 vCPUs (AMD EPYC 9755).", "HSE06 single points in our DFT code, with a search for lower electronic states (95 atoms): 28 s on one H100."]}